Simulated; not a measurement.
{"formula": "NaInSn2Br6", "space_group": "P1", "property": "spin–orbit splittings at the band edges", "method": {"name": "r²SCAN with spin–orbit coupling", "program": "dft", "known_error": "In our tests on 11 semiconductors with no atom heavier than tellurium, r²SCAN's split-off energies were typically 5% under the measured ones (in Carrier and Wei, arXiv:cond-mat/0403409), while its gaps are usually too narrow, and its spin splittings have had only one test against measurement (Sakano et al., arXiv:1205.3005)."}, "notes": ["The bands, and so the gap, were made self-consistent with spin–orbit coupling, with no atom moved.", "Coordinates of k are in the reciprocal axes of the conventional cell.", "The remaining notes are on the crystal's structure and ground state.", "The gap of a halide in r²SCAN+rVV10 is typically 25 to 35% too narrow, by our tests."], "caution": "The crystal's structure or ground state is in some doubt; see the notes after the results.", "values": {"r²SCAN_gap_without_the_coupling_eV": 2.74, "r²SCAN_gap_with_the_coupling_eV": 2.67, "valence_top_at": "near k = (0.58, 0.67, 0.29)", "conduction_bottom_at": "near k = (0.51, 0.11, 0.56)", "valence_spin_splitting_meV": 30, "conduction_spin_splitting_meV": 44, "conduction_spin_splitting_coefficient_α_eV_Å": 0.35}, "structure": {"cell": {"a": 6.966, "b": 8.202, "c": 7.146, "alpha": 67.89, "beta": 66.8, "gamma": 68.21}, "sites": [["Na", "1a", 0, 0, 0], ["In", "1a", 0.5668, 0.509, 0.4239], ["Sn", "1a", 0.3346, 0.285, 0.0817], ["Sn", "1a", 0.816, 0.8052, 0.6329], ["Br", "1a", 0.1613, 0.7141, 0.778], ["Br", "1a", 0.0856, 0.6337, 0.3357], ["Br", "1a", 0.341, 0.1879, 0.754], ["Br", "1a", 0.5712, 0.9388, 0.2216], ["Br", "1a", 0.7209, 0.3819, 0.8468], ["Br", "1a", 0.9314, 0.1207, 0.3714]], "relaxed_in": "r²SCAN+rVV10", "starting_structure": "a calculated one from the Alexandria database"}, "ground_state": {"method": "r²SCAN+rVV10", "program": "dft", "energy_above_hull_meV_per_atom": 49, "magnetic_order": "none"}, "notes_on_the_results": {"notes": ["Without the coupling, neither edge is a threefold level that lies clear of the other bands, so no split-off energy is given.", "Spins at the valence edge: the band's two branches lie 30 meV apart, with their spins roughly along [3 −1 −1]. The edge is a valley away from the k-points at which time reversal makes them meet, so it has no linear coefficient. Of such points the band comes nearest to the edge at the zone-boundary point k = (0.5, 0.5, 0), 42 meV lower, near which its branches part by 2αk, with α of 0.15 eV Å roughly along [0 2 −3], 0.09 along [1 0 0], and next to nothing at right angles to both.", "Spins at the conduction edge: the band's two branches lie 44 meV apart. The edge lies 0.097 Å⁻¹ from the zone-boundary point k = (0.5, 0, 0.5), where time reversal makes them meet, and 13 meV lower than the band there. Near that point they part by 2αk, with a linear coefficient α of 0.35 eV Å roughly along [0 2 −1], 0.13 roughly along [1 −1 −3], and next to nothing at right angles to both. The edge's offset is partly in a direction with less splitting, and parts the levels only as 0.068 Å⁻¹ would at the largest α. The spins mix Rashba's pattern with a radial one. Their component along any one axis makes up at most 87% of their squared length, with each direction of k weighted by its splitting squared. Rashba's pattern makes up 47% of the spins' squared length, with the same weights.", "The remaining notes are on the crystal's structure and ground state.", "The crystal's relaxation moved far from the starting structure."]}, "run_times": {"this_property": ["r²SCAN single point (10 atoms, 36 k-points): 11 s on 4 vCPUs (Intel Xeon).", "r²SCAN single point (10 atoms, 144 k-points): 15 s on 16 vCPUs (Intel Xeon).", "r²SCAN single point with band energies, 2 runs (10 atoms, 36 k-points): 13 s (bands at 126 k-points) and 13 s (bands at 46 k-points) on 16 vCPUs (Intel Xeon).", "r²SCAN single point with band energies, 2 runs (10 atoms, 36 k-points, bands at 15 k-points): 15 s each on 4 vCPUs (Intel Xeon).", "r²SCAN+SOC single point with band energies (10 atoms, 36 k-points, with a search for the band edges over many further k-points): 77 s on 16 vCPUs (Intel Xeon).", "Together these used 34 vCPU-minutes."]}}